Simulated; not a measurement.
{"formula": "LaY2Ni9", "space_group": "R-3m", "property": "surface energy and work function", "of": {"face": "(0 0 0 1)", "termination": "half a plane of Ni, with Y at 0.65 Å beneath it as cut"}, "method": {"name": "r²SCAN on a slab", "program": "dft", "known_error": "In our r²SCAN tests on four faces of Fe and Ni, work functions were 0.25 to 1.0 eV too low, and Fe's mean surface energy matched measurement; other magnets' are untested."}, "notes": ["The slab was started in the crystal's magnetic order, and no other was tried at the face.", "The surface stress is rough: in our test on one face of a metal, it went from 0.8 to 1.9 N/m with the mesh and the thickness.", "The cut leaves half of one plane on each side, and a face that ends in a whole plane can have very different values.", "The cut breaks 41.8 Y–Ni (2.95 to 3.04 Å), 13.9 Ni–Ni (2.49 Å) and 13.9 Y–Y (3.16 Å) bonds per nm², for the two new faces together.", "The slab is bare and stoichiometric. A learned potential (PET-OMat) chose its cut and starting positions, from which r²SCAN relaxed it. A reconstruction may have been missed, and no other thickness was tried."], "caution": "The crystal's structure or ground state is in some doubt; see the notes after the results.", "values": {"surface_energy_J_per_m2": 1.71, "work_function_eV": 3.08, "tensile_surface_stress_averaged_over_directions_N_per_m": 3.4, "outer_atoms_move_out_from_slab_middle_A": {"Ni": -0.22}}, "structure": {"cell": {"a": 4.987, "c": 24.167}, "sites": [["La", "3a", 0, 0, 0], ["Y", "6c", 0, 0, 0.1398], ["Ni", "3b", 0, 0, 0.5], ["Ni", "6c", 0, 0, 0.333], ["Ni", "18h", 0.1661, 0.8339, 0.2505]], "relaxed_in": "r²SCAN", "starting_structure": "a calculated one from the Open Quantum Materials Database", "slab": {"atoms": 48, "thickness_A": 16.1, "surface_cell": {"a": 4.99, "b": 8.64, "gamma": 90.0}}}, "ground_state": {"method": "r²SCAN", "program": "dft", "energy_above_hull_meV_per_atom": 5, "magnetic_order": "ferromagnetic"}, "notes_on_the_results": {"notes": ["Another cut of this face gives 1.66 J/m², as the mean of its two sides.", "The remaining notes are on the crystal's structure and ground state.", "DFT often gives a metal weak moments that the real one lacks, so this one's may not be real."]}, "run_times": {"this_property": ["The learned potential PET-OMat, first guess at the structure, which DFT may not use (12 atoms): 11 s on 4 vCPUs (AMD EPYC).", "The learned potential PET-OMat, screening and relaxations of candidate slabs, 3 runs (at most 96 atoms): from 65 s (1 face) to 3.8 min (12 faces) on 16 vCPUs (AMD EPYC), summing to 6.4 min.", "r²SCAN relaxation in a fixed cell, 5 runs (spin-polarised, cell with vacuum): from 60 s (24 atoms, 64 k-points, 4 steps) to 11 min (72 atoms, 24 k-points, 5 steps) on 16 vCPUs (Intel Xeon), summing to 30 min.", "r²SCAN single point, 10 runs (spin-polarised): from 74 s (12 atoms, 1,089 k-points) to 15 min (72 atoms, 44 k-points, cell with vacuum) on 16 vCPUs, summing to 58 min.", "Together these used 25 vCPU-hours.", "These runs were for 5 cuts of its faces together."]}}